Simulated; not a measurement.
{"material": "amorphous LaAlO₃", "defect": "V in place of Al", "method": "These results are calculated by density functional theory, in the hybrid HSE06 unless a key names another functional. The film is modelled by 6 periodic cells, with no surface, which were chosen from 8 for a low energy and a wide gap. First the learned potential PET-MAD-S 1.6 quenched them from the melt at about 60 K/ps, with springs to keep hot anions from pairing. r²SCAN then aged each by keeping whichever of over 100 local disturbances lowered it, and r²SCAN+rVV10 relaxed it to zero stress. Plain r²SCAN then relaxed its atoms once more. Each site is a random Al atom of a cell. The film only relaxes about the defect, and isn't melted or annealed with it, so an impurity that was there during growth may be bonded otherwise. Our plane-wave PAW DFT code relaxed each charge at fixed volume and spin, first in r²SCAN (500 eV) from distorted starts and from the neighbouring charges' structures, and then in HSE06 (450 eV) from the best of those, at the k-point (¼, ¼, ¼), with Γ too for the band edges. Spin–orbit coupling and zero-point motion are left out. Charged cells have Kumagai and Oba's correction, and vertical levels that of Gake et al., both in our own code, with the film's dielectric constants from perturbation theory in r²SCAN, at Γ in one to three of its cells.", "known_error": "In our tests, mostly on vacancies, H and main-group guests in oxides and nitrides, a site's thermodynamic level in HSE06 moved by 0.05 eV in VASP at the same structures (root mean square), by 0.2 in a cell four times as large, and by 0.2 with 60% more starts, which moved a mean of six sites by 0.1. Most hardly moved, and a few by 1 eV or more. Those starts moved HSE06's vertical levels by 0.4 eV, and formation energies in both HSE06 and r²SCAN by 0.2, apart from two sites in Si₃N₄. Where we compared them, HSE06's gaps of such cells lay from about 1.5 eV under measured ones (SiO₂ and AlN) to about 1 over (Nb₂O₅), so whether a level near an edge is in a real film's gap isn't settled.", "check_against_measurements": "In HSE06, eleven vertical levels in amorphous oxides were 0.9 eV from measured absorption, photoemission and detrapping energies (root mean square), which misses our bar of 0.6, though an absorption also has the attraction that these leave out. The error in a change was 1.2 eV, against 2.1 for predicting none. HSE06's thermodynamic levels in two silicate glasses failed against redox potentials in melts: under 80% of pairs were in order, and changes were worse than predicting none. A melt compensates each charge and these cells don't, and the errors follow the defect's charge, by about 1 eV for each unit.", "definitions": "A level is the Fermi level at which two relaxed charges are equal in energy, whatever barrier lies between them. A vertical level keeps the atoms of its first charge, and has no attraction between electron and hole. Each method's edges are its own highest filled and lowest empty levels of the same cell with nothing added. They can be tail states, and they and the film's own traps can lie on the miscoordinated atoms that a fast quench leaves. U is the level at which a charge gains an electron less that at which it loses one. It is given only at sites where every carrier is on or beside the defect, and the spin on the V changes in both steps with no bond between anions made or broken, so its mean needn't be the difference of the mean levels. A carrier counts as spread if under about half of it lies in a sphere of 15 atoms' volume. So small a cell can't hold a shallow, hydrogen-like state. A state with no unpaired electron is spin-restricted. Each method has its own state of each charge, which is the lowest that it found, except that one with a spread carrier has to be 0.7 eV lower to count, and one with a carrier trapped elsewhere 0.5 eV. Charges that weren't tried can be lower, as the film itself can trap further carriers. A bond is any contact within 0.45 Å of the covalent radii's sum that no third atom bridges at over 80°. Formation energies have the Fermi level at the method's own valence edge, and exchange atoms with bcc V and fcc Al. They leave out what the glass itself gained, where undoing the defect shows a gain. If the V held all the change, its formal valence would be the charge plus 3. An atom's spin or share is that in its Voronoi cell.", "charges_tried": ["+2", "+1", "0", "−1"], "site": "4 of 6", "place_angstrom": [11.75, 7.16, 7.25], "bonds_of_the_Al_that_was_there_in_r2scan": "O at 1.73, O at 1.74, O at 1.78, O at 1.80 Å", "the_host_cells_atoms_by_number_of_bonds_in_r2scan": {"Al": {"4": 18, "5": 3}, "La": {"5": 1, "6": 6, "7": 10, "8": 4}, "O": {"3": 24, "4": 37, "5": 2}}, "structure_before_relaxing_made_from_the_r2scan_host": {"lattice_angstrom": [[11.902, 0.351, 0.035], [0.346, 11.219, -0.423], [0.026, -0.409, 11.36]], "positions_angstrom": {"Al1": [9.3, 8.89, 8.03], "Al2": [11.86, 4.49, 6.2], "Al3": [4.35, 1.67, 6.8], "Al4": [8.43, 8.56, 0.82], "Al5": [2.98, 4.96, 9.39], "Al6": [7.0, 9.37, 9.69], "Al7": [3.85, 4.18, 2.3], "Al8": [6.9, 2.57, 5.66], "Al9": [3.5, 7.81, 3.26], "Al10": [11.81, 8.93, 9.89], "Al11": [4.44, 10.61, 8.64], "Al12": [4.52, 2.49, 10.44], "Al13": [7.47, 3.2, 0.11], "Al14": [6.92, 3.77, 2.6], "Al15": [9.24, 3.97, 4.76], "Al16": [11.14, 1.96, 3.05], "Al17": [2.06, 10.48, 10.51], "Al18": [3.44, 1.39, 0.8], "Al19": [4.9, 1.44, 3.65], "Al20": [9.99, 2.93, 9.36], "La21": [5.13, 9.78, 1.43], "La22": [1.77, 1.89, 4.65], "La23": [2.36, 7.33, 0.39], "La24": [8.06, 5.72, 7.54], "La25": [3.8, 4.68, 5.91], "La26": [9.76, 8.42, 4.97], "La27": [6.03, 10.13, 5.41], "La28": [9.62, 0.05, 11.1], "La29": [11.67, 9.86, 2.2], "La30": [1.97, 9.15, 6.77], "La31": [8.18, 0.57, 3.15], "La32": [9.5, 5.98, 2.02], "La33": [11.05, 5.88, 10.09], "La34": [6.25, 5.96, 11.46], "La35": [5.01, 7.25, 8.21], "La36": [10.38, 0.74, 6.16], "La37": [7.34, 1.38, 8.5], "La38": [1.22, 1.65, 8.37], "La39": [0.93, 6.02, 3.69], "La40": [6.2, 6.78, 4.0], "La41": [1.05, 3.59, 0.58], "O42": [6.67, 6.02, 9.24], "O43": [5.27, 9.36, 9.53], "O44": [6.36, 11.12, 3.05], "O45": [8.87, 2.27, 10.58], "O46": [7.46, 8.31, 5.11], "O47": [4.96, 0.54, 7.99], "O48": [7.23, 2.28, 1.58], "O49": [0.37, 2.91, 2.79], "O50": [3.19, 5.73, 7.82], "O51": [6.2, 2.88, 10.28], "O52": [7.64, 4.69, 0.99], "O53": [12.26, 10.57, 10.26], "O54": [4.11, 6.01, 10.33], "O55": [9.74, 10.0, 6.77], "O56": [2.66, 10.66, 8.82], "O57": [8.08, 4.72, 3.63], "O58": [3.86, 3.14, 0.79], "O59": [9.28, 10.05, 1.13], "O60": [11.23, 5.34, 0.81], "O61": [9.39, 4.5, 8.97], "O62": [1.52, 5.15, 10.35], "O63": [2.8, 2.41, 6.84], "O64": [12.05, 8.43, -0.02], "O65": [2.43, 5.17, 1.93], "O66": [9.97, 7.36, 7.38], "O67": [11.64, 3.03, 9.91], "O68": [3.3, 3.22, 9.47], "O69": [9.7, 1.56, 8.29], "O70": [3.51, 6.43, 4.32], "O71": [8.2, 3.64, 6.13], "O72": [6.38, 2.58, 3.97], "O73": [10.9, 7.7, 3.02], "O74": [7.8, 10.93, 9.62], "O75": [3.91, 0.74, 2.31], "O76": [11.94, 5.48, 7.62], "O77": [9.17, 7.18, 0.04], "O78": [2.93, 9.75, 0.13], "O79": [1.45, 4.36, 5.23], "O80": [5.48, 4.82, 2.44], "O81": [4.25, 0.88, 5.23], "O82": [11.83, 2.78, 6.47], "O83": [4.68, 8.94, 3.89], "O84": [0.63, 7.84, 8.44], "O85": [10.08, 10.42, 3.91], "O86": [5.85, 6.05, 6.28], "O87": [10.1, 9.11, 9.56], "O88": [4.31, 0.71, 10.6], "O89": [1.86, 8.15, 2.77], "O90": [4.45, 7.54, 1.73], "O91": [7.6, 8.51, 8.27], "O92": [3.75, 3.02, 3.64], "O93": [6.97, 8.97, -0.08], "O94": [0.71, -0.14, 6.87], "O95": [4.27, 9.36, 7.08], "O96": [5.56, 2.94, 6.74], "O97": [7.63, 7.64, 2.16], "O98": [1.78, 1.26, 0.33], "O99": [10.35, 1.06, 1.81], "O100": [12.06, 0.73, 3.94], "O101": [12.3, 7.82, 5.73], "O102": [7.41, 0.93, 6.06], "O103": [10.54, 5.09, 5.1], "O104": [9.74, 2.4, 4.11], "V105": [11.75, 7.16, 7.25]}}, "gap_in_hse06_ev": 5.37, "gap_in_r2scan_ev": 4.31, "levels": [{"charges": "+2/+1", "above_valence_edge_in_hse06_ev": 1.99, "below_conduction_edge_in_hse06_ev": 3.39, "above_valence_edge_in_r2scan_ev": 1.57}, {"charges": "+1/0", "above_valence_edge_in_hse06_ev": 3.02, "below_conduction_edge_in_hse06_ev": 2.36, "above_valence_edge_in_r2scan_ev": 2.49}, {"charges": "0/−1", "above_valence_edge_in_hse06_ev": 4.41, "below_conduction_edge_in_hse06_ev": 0.96, "above_valence_edge_in_r2scan_ev": 3.59}], "vertical_levels": [{"from_charge": "+2", "to_charge": "+1", "above_valence_edge_in_hse06_ev": 3.69, "below_conduction_edge_in_hse06_ev": 1.68}, {"from_charge": "+1", "to_charge": "+2", "above_valence_edge_in_hse06_ev": 0.53, "below_conduction_edge_in_hse06_ev": 4.84}, {"from_charge": "+1", "to_charge": "0", "above_valence_edge_in_hse06_ev": 4.6, "below_conduction_edge_in_hse06_ev": 0.77}, {"from_charge": "0", "to_charge": "+1", "above_valence_edge_in_hse06_ev": 1.62, "below_conduction_edge_in_hse06_ev": 3.75}, {"from_charge": "0", "to_charge": "−1", "above_valence_edge_in_hse06_ev": 5.99, "below_conduction_edge_in_hse06_ev": -0.62, "notes_on_hse06": ["Here it lies within the conduction band."]}, {"from_charge": "−1", "to_charge": "0", "above_valence_edge_in_hse06_ev": 2.77, "below_conduction_edge_in_hse06_ev": 2.6}], "u_by_charge_in_hse06_ev": {"+1": 1.03, "0": 1.39}, "states_in_hse06": [{"charge": "+2", "unpaired_electrons": 0, "lowest_of_the_charges_tried_at_fermi_levels": "below 1.99 eV", "formation_energy_in_r2scan_ev": -1.86, "correction_included_in_hse06_ev": 0.59, "bonds_of_the_added_V": "O at 1.66, O at 1.69, O at 1.69, O at 1.76 Å", "unpaired_electrons_tried_in_either_method": [0], "starts": {"HSE06": 2, "r²SCAN": 7}, "largest_force_ev_per_angstrom": 0.033, "relaxed_positions_of_atoms_that_moved_over_0.15_angstrom": {"Al1": [9.16, 9.26, 8.19], "Al2": [11.86, 4.47, 6.04], "Al6": [7.0, 9.19, 9.57], "Al11": [4.53, 10.84, 8.9], "La26": [9.61, 8.51, 5.04], "La27": [5.88, 10.08, 5.37], "La30": [2.06, 9.27, 6.83], "La33": [11.01, 5.9, 10.32], "La39": [0.83, 5.86, 3.44], "O43": [5.33, 9.37, 9.26], "O60": [11.36, 5.5, 1.1], "O69": [9.69, 1.7, 8.18], "O70": [3.65, 6.28, 4.19], "O73": [10.83, 7.73, 3.16], "O74": [8.07, 10.59, 9.19], "O88": [4.42, 0.73, 10.73], "O91": [7.72, 8.24, 8.25], "O95": [4.19, 9.01, 6.7]}}, {"charge": "+1", "unpaired_electrons": 1, "carriers": "on or beside the defect", "lowest_of_the_charges_tried_at_fermi_levels": "above 1.99 eV and below 3.02 eV", "formation_energy_in_r2scan_ev": -0.29, "correction_included_in_hse06_ev": 0.18, "bonds_of_the_added_V": "O at 1.72, O at 1.73, O at 1.84, O at 1.84 Å", "atoms_with_most_spin": [{"atom": "V105", "spin": 0.93}], "unpaired_electrons_tried_in_either_method": [1], "starts": {"HSE06": 2, "r²SCAN": 11}, "largest_force_ev_per_angstrom": 0.025, "relaxed_positions_of_atoms_that_moved_over_0.15_angstrom": {"Al11": [4.52, 10.85, 8.92], "La39": [0.88, 5.93, 3.52], "O43": [5.31, 9.39, 9.32], "O60": [11.32, 5.46, 0.98], "O70": [3.61, 6.31, 4.2], "O88": [4.39, 0.76, 10.74], "O95": [4.22, 9.02, 6.7]}}, {"charge": "0", "unpaired_electrons": 2, "carriers": "on or beside the defect", "lowest_of_the_charges_tried_at_fermi_levels": "above 3.02 eV and below 4.41 eV", "formation_energy_in_r2scan_ev": 2.2, "bonds_of_the_added_V": "O at 1.85, O at 1.88, O at 1.96, O at 2.08, O at 2.22 Å", "atoms_with_most_spin": [{"atom": "V105", "spin": 1.82}], "other_minima": [{"uncorrected_energy_over_this_in_hse06_ev": 0.17, "unpaired_electrons": 2}], "unpaired_electrons_tried_in_either_method": [0, 2], "starts": {"HSE06": 3, "r²SCAN": 14}, "largest_force_ev_per_angstrom": 0.025, "relaxed_positions_of_atoms_that_moved_over_0.15_angstrom": {"Al7": [3.8, 4.34, 2.42], "Al9": [3.57, 7.7, 3.14], "Al10": [11.96, 8.91, 9.82], "Al11": [4.49, 10.94, 8.99], "Al12": [4.55, 2.6, 10.6], "Al18": [3.37, 1.51, 0.95], "La26": [9.79, 8.32, 5.12], "La30": [2.0, 9.29, 6.9], "La33": [10.93, 6.01, 9.97], "O50": [2.99, 5.71, 7.79], "O53": [12.3, 10.6, 10.08], "O55": [9.92, 9.92, 6.82], "O56": [2.75, 10.86, 8.86], "O58": [3.82, 3.24, 0.9], "O60": [11.1, 5.33, 0.66], "O64": [12.07, 8.58, 0.04], "O66": [9.6, 7.21, 7.28], "O70": [3.68, 6.22, 4.08], "O75": [3.8, 0.81, 2.44], "O76": [11.81, 5.36, 7.73], "O79": [1.42, 4.73, 5.58], "O83": [4.76, 8.84, 3.74], "O84": [1.05, 7.76, 8.59], "O87": [10.24, 8.94, 9.49], "O88": [4.37, 0.82, 10.82], "O90": [4.42, 7.54, 1.56], "O91": [7.55, 8.7, 8.25], "O92": [3.69, 3.13, 3.75], "O94": [0.75, 0.01, 6.84], "O95": [4.24, 9.05, 6.73], "O101": [12.83, 7.8, 5.81], "V105": [13.1, 6.59, 7.23]}}, {"charge": "−1", "unpaired_electrons": 3, "carriers": "on or beside the defect", "lowest_of_the_charges_tried_at_fermi_levels": "above 4.41 eV", "formation_energy_in_r2scan_ev": 5.79, "correction_included_in_hse06_ev": 0.05, "bonds_of_the_added_V": "O at 2.00, O at 2.08, O at 2.12, O at 2.15, O at 2.22 Å", "atoms_with_most_spin": [{"atom": "V105", "spin": 2.6}], "unpaired_electrons_tried_in_either_method": [1, 3], "starts": {"HSE06": 1, "r²SCAN": 18}, "largest_force_ev_per_angstrom": 0.006, "relaxed_positions_of_atoms_that_moved_over_0.15_angstrom": {"Al7": [3.82, 4.33, 2.41], "Al9": [3.61, 7.7, 3.12], "Al10": [11.96, 8.94, 9.88], "Al11": [4.48, 10.93, 8.96], "Al12": [4.51, 2.59, 10.58], "Al18": [3.4, 1.5, 0.96], "La26": [9.95, 8.27, 5.16], "La30": [1.95, 9.27, 6.89], "La32": [9.5, 6.04, 1.88], "La33": [11.02, 5.99, 9.84], "La38": [1.16, 1.88, 8.26], "O42": [6.6, 6.15, 9.2], "O43": [5.25, 9.45, 9.34], "O50": [3.03, 5.63, 7.8], "O55": [9.97, 9.91, 6.83], "O56": [2.73, 10.88, 8.86], "O60": [11.08, 5.3, 0.58], "O64": [12.08, 8.58, 0.08], "O66": [9.8, 7.18, 7.43], "O67": [11.6, 2.81, 9.97], "O69": [9.66, 1.67, 8.18], "O70": [3.7, 6.23, 4.06], "O76": [12.06, 5.01, 7.87], "O79": [1.42, 4.77, 5.5], "O82": [11.88, 2.77, 6.18], "O83": [4.83, 8.82, 3.72], "O84": [1.02, 7.82, 8.62], "O87": [10.24, 9.04, 9.54], "O88": [4.38, 0.8, 10.81], "O90": [4.45, 7.54, 1.53], "O94": [0.74, 0.03, 6.86], "O95": [4.23, 9.04, 6.67], "O97": [7.54, 7.63, 2.02], "O101": [12.61, 7.96, 5.66], "V105": [13.07, 6.67, 7.11]}}]}